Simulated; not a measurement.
{"formula": "MoGe2", "space_group": "Pnma", "property": "lattice thermal conductivity", "of": {"temperature_K": 600}, "method": {"name": "the phonons' Boltzmann equation with three-phonon, four-phonon and isotope scattering but none by electrons, and wave-like tunnelling between branches, on forces from r²SCAN", "program": "The DFT code, phono3py 4.13 and FourPhonon 1.3, with our own scripts for the force constants", "known_error": "In our test of r²SCAN near 300 K on 44 crystals that are bonded in three dimensions, it lay typically 13% above single crystals' measured values and 50% above polycrystals', and one in ten was off by a factor of 2. None of those was a metal or a magnet, or held hydrogen."}, "notes": ["The conductivity is a mean over directions, for the perfect lattice as it is at 0 K, whether or not that survives to this temperature.", "The force constants were fitted to the forces in 118 randomly displaced supercells, without the long-range forces of Born charges, which need a gap.", "In r²SCAN the crystal has no gap, or one of under 0.1 eV. Heat that electrons carry, which is most of a good metal's, is left out, and so is their scattering of phonons. In our test, InAs, InSb and black phosphorus, whose calculated gaps are under 0.1 eV, came within 13% of their measured conductivities. Cu, TiC and θ-TaN came within 15% of the lattice's part in published calculations that have that scattering, but W was 4 times as high. Al was about 2 to 3.5 times as high as published even without it. TiN, HfN, TaC and NbC, which were checked for their high values, were 4 to 9 times as high as published lattice parts.", "The strongest bonds set the cubic forces' share, which says little of a loosely held atom.", "The carriers' medians are weighted by the heat that each mode carries, and that of the free path needn't be the product of the other two. These medians follow whichever modes still carry the heat, so more scattering can raise them.", "Branches are counted from the lowest at each wavevector.", "The phonons' mesh has 675 wavevectors, and a listed mode's share of the heat is that of all its equivalent wavevectors together. The modes nearest Γ also stand for the longer waves that the mesh misses, so their shares, and those of the lowest frequencies, depend on the mesh.", "Tunnelling between branches is in the conductivity, and is left out of the shares of the heat and of the medians.", "The grains' walls are taken to scatter every phonon. The values by axis within one grain have the bulk crystal's tunnelling.", "An element's sites are numbered in the order in which the structure lists them.", "The heat capacity and the diffusivity too are the vibrations' alone.", "The supercells' electrons are smeared by 0.2 eV, which weakens any anomaly that comes from the Fermi surface.", "Wavevectors q are in the reciprocal axes of the conventional cell."], "values": {"conductivity_W_per_m_K": 8.1, "conductivity_by_axis_W_per_m_K": {"a": 8.1, "b": 9.0, "c": 7.3}, "isotopically_pure_conductivity_W_per_m_K": 8.9, "conductivity_in_100_nm_grains_W_per_m_K": 6.1, "conductivity_by_axis_within_one_100_nm_grain_W_per_m_K": {"a": 6.1, "b": 6.7, "c": 5.6}, "frequency_below_which_heat_is_carried_in_100_nm_grains_cm-1": {"50%": 120, "90%": 211}, "percent_of_heat_by_the_lowest_three_branches_in_100_nm_grains": 46, "lattice_thermal_diffusivity_mm2_per_s": 3.2, "isochoric_heat_capacity_MJ_per_m3_K": 2.58, "heat_carriers": {"median_free_path_nm": 20, "median_speed_km_per_s": 3.2, "median_lifetime_ps": 6.1, "percent_of_heat_capacity_that_carries_half_the_heat": 2.1}, "frequency_below_which_heat_is_carried_cm-1": {"50%": 99, "90%": 205}, "percent_of_heat_by_frequency_cm-1": {"0 to 50": 21, "50 to 75": 16, "75 to 100": 14, "100 to 125": 12, "125 to 150": 8, "150 to 175": 9, "175 to 200": 9, "200 to 225": 7, "over 225": 5}, "percent_of_heat_by_branch": {"1": 20, "2": 14, "3": 22, "4": 3, "5": 6, "6": 2, "7 to 36": 33}, "modes_that_carry_the_most_heat": [{"branch": 3, "at": "q = (0, 1/15, 0)", "equivalent_wavevectors": 2, "frequency_cm-1": 38, "speed_km_per_s": 5.9, "lifetime_ps": 65, "percent_of_heat": 3.3}, {"branch": 3, "at": "q = (1/9, 0, 0)", "equivalent_wavevectors": 2, "frequency_cm-1": 35, "speed_km_per_s": 5.9, "lifetime_ps": 55, "percent_of_heat": 2.5}, {"branch": 1, "at": "q = (1/9, 1/15, 0)", "equivalent_wavevectors": 4, "frequency_cm-1": 30, "speed_km_per_s": 3.4, "lifetime_ps": 76, "percent_of_heat": 2.2}, {"branch": 3, "at": "q = (1/9, 1/15, 1/5)", "equivalent_wavevectors": 8, "frequency_cm-1": 73, "speed_km_per_s": 6.0, "lifetime_ps": 9.2, "percent_of_heat": 1.7}, {"branch": 3, "at": "q = (1/9, 0, 1/5)", "equivalent_wavevectors": 4, "frequency_cm-1": 61, "speed_km_per_s": 6.2, "lifetime_ps": 14, "percent_of_heat": 1.5}, {"branch": 3, "at": "q = (0, 0, 1/5)", "equivalent_wavevectors": 2, "frequency_cm-1": 50, "speed_km_per_s": 6.3, "lifetime_ps": 18, "percent_of_heat": 1.4}, {"branch": 1, "at": "q = (1/9, 1/15, 1/5)", "equivalent_wavevectors": 8, "frequency_cm-1": 42, "speed_km_per_s": 3.5, "lifetime_ps": 23, "percent_of_heat": 1.4}, {"branch": 3, "at": "q = (0, 1/15, 1/5)", "equivalent_wavevectors": 4, "frequency_cm-1": 63, "speed_km_per_s": 6.1, "lifetime_ps": 12, "percent_of_heat": 1.3}], "heat_capacity_weighted_anharmonic_linewidth_percent_of_frequency": 0.82, "cubic_forces_at_classical_thermal_displacements_percent_of_harmonic": 17, "four_phonon_percent_of_heat_carrying_phonons_scattering": 10, "tunnelling_percent_of_conductivity": 4}, "structure": {"cell": {"a": 6.349, "b": 3.462, "c": 8.575}, "sites": [["Mo", "4c", 0.2498, 0.25, 0.1711], ["Ge", "4c", 0.0632, 0.25, 0.8685], ["Ge", "4c", 0.1352, 0.25, 0.4597]], "relaxed_in": "r²SCAN", "starting_structure": "a measured one from the Crystallography Open Database"}, "ground_state": {"method": "r²SCAN", "program": "dft", "energy_above_hull_meV_per_atom": 0, "magnetic_order": "none"}, "notes_on_the_results": {"notes": ["The conductivity would be 15% higher without four-phonon scattering, and 3% lower in the relaxation-time approximation.", "Our own correction for the longest sound waves, which phono3py's mesh samples poorly, gives 9% of the conductivity.", "Tunnelling isn't calculated again for the mean values without four-phonon scattering, with one isotope of each element and in grains, but is held at 0.32 W/(m K).", "By the fitted force constants, the lowest optical mode at Γ is 114 cm⁻¹, moving the atoms mostly along a, with 81% of its kinetic energy on Ge (48% on Ge2 and 33% on Ge1) and 19% on Mo; and the lowest mode of the waves that double the cell, at q = (0, 0, 1/2), is 72 cm⁻¹, moving the atoms mostly along b, with 66% of its kinetic energy on Ge (36% on Ge2 and 29% on Ge1) and 34% on Mo.", "A separate calculation of its harmonic spectrum, by frozen waves, found no imaginary mode at its own wavevectors."]}, "run_times": {"this_property": ["Drawing of randomly displaced supercells: 2 s on 4 vCPUs (AMD EPYC).", "r²SCAN single point, 122 runs: from 19 s (36 atoms, 36 k-points) to 75 s (60 atoms, 28 k-points) on 16 vCPUs (AMD EPYC), summing to 73 min.", "phono3py and FourPhonon, phonon Boltzmann transport with three-phonon scattering and randomly sampled four-phonon processes, after a fit of force constants to given forces (12 atoms, 675 three-phonon q-points): 3.4 min on 16 vCPUs (AMD EPYC).", "Together these used 20 vCPU-hours."]}}